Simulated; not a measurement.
{"formula": "C11H16Cl3N5Pd", "space_group": "P-1", "property": "doping limits", "method": {"name": "r²SCAN+rVV10 supercells of the charged native defects, at one k-point, corrected for their size, and set against HSE06's band edges", "program": "VASP 6.6.1, with our DFT code for the band edges and the permittivity, and pydefect 0.10.1 for the correction", "known_error": "Where two crystals' limits differed by 0.75 eV or more, the one with the lower value had reached the higher measured carrier density in 26 of 26 p-type pairs, mostly against three oxides, and 36 of 47 n-type ones, and in wide gaps the limits can be too hopeful by 0.7 eV or more."}, "notes": ["A limit is the Fermi level at which the first of these native defects costs nothing, and says nothing of whether a dopant dissolves or is shallow. The growth may be as rich in Cl as the element is at 0 K, and isn't limited by the hot gas.", "The remaining notes are on the crystal's structure and ground state.", "In a crystal of molecules, the gap in r²SCAN+rVV10 was typically 35 to 45% narrower than by G₀W₀ in our tests."], "values": {"host_band_gap_eV": 3.86, "p_type_limit_above_valence_band_eV": 1.43, "n_type_limit_below_conduction_band_eV": null, "growth_for_these_limits": "the only one that competing phases leave", "are_only_lower_bounds": true}, "structure": {"cell": {"a": 8.2, "b": 8.446, "c": 11.504, "alpha": 79.25, "beta": 67.91, "gamma": 82.27}, "sites": [["Pd", "2i", 0.1022, 0.3167, 0.4334], ["C", "2i", 0.0083, 0.2031, 0.9653], ["C", "2i", 0.0507, 0.2225, 0.0675], ["C", "2i", 0.0933, 0.2885, 0.8464], ["C", "2i", 0.1764, 0.3273, 0.0528], ["C", "2i", 0.2137, 0.5765, 0.6358], ["C", "2i", 0.2132, 0.4005, 0.8312], ["C", "2i", 0.2547, 0.4183, 0.9352], ["C", "2i", 0.2668, 0.7812, 0.444], ["C", "2i", 0.3538, 0.8976, 0.1489], ["C", "2i", 0.378, 0.9776, 0.2492], ["C", "2i", 0.461, 0.9243, 0.8058], ["N", "2i", 0.0506, 0.5617, 0.6541], ["N", "2i", 0.1038, 0.803, 0.4496], ["N", "2i", 0.2973, 0.4944, 0.7135], ["N", "2i", 0.3174, 0.6767, 0.5346], ["N", "2i", 0.4004, 0.8562, 0.3515], ["H", "2i", -0.0138, 0.4863, 0.733], ["H", "2i", 0.088, 0.8803, 0.0228], ["H", "2i", 0.0835, 0.8863, 0.3799], ["H", "2i", 0.0711, 0.2626, 0.765], ["H", "2i", 0.2119, 0.3395, 0.1323], ["H", "2i", 0.2454, 0.8181, 0.1894], ["H", "2i", 0.2618, 0.0589, 0.2904], ["H", "2i", 0.3496, 0.5035, 0.9235], ["H", "2i", 0.3284, 0.9898, 0.0765], ["H", "2i", 0.3421, 1.0026, 0.8446], ["H", "2i", 0.4186, 0.5292, 0.7009], ["H", "2i", 0.4427, 0.6861, 0.5293], ["H", "2i", 0.4471, 0.8668, 0.733], ["H", "2i", 0.4737, 0.8241, 0.1039], ["H", "2i", 0.4732, 0.8301, 0.8817], ["H", "2i", 0.4835, 0.151, 0.6345], ["Cl", "2i", 0.0538, 0.889, 0.7851], ["Cl", "2i", 0.2847, 0.1676, 0.5342], ["Cl", "2i", 0.3294, 0.4635, 0.284]], "relaxed_in": "r²SCAN+rVV10", "starting_structure": "a measured one from the Crystallography Open Database"}, "ground_state": {"method": "r²SCAN+rVV10", "program": "our DFT code", "energy_above_hull_meV_per_atom": 199, "magnetic_order": "none"}, "notes_on_the_results": {"notes": ["The limits are from vacancies of Pd, C, N, H and Cl; the vacancy of a whole C₁₁N₅H₁₆Cl group; interstitial Pd, C, N, H and Cl; the antisites Pd on C, Pd on N, Pd on H, Pd on Cl, C on Pd, C on N, C on H, C on Cl, N on Pd, N on C, N on H, N on Cl, H on Pd, H on C, H on N, H on Cl, Cl on Pd, Cl on C, Cl on N and Cl on H. Of the sites of C, N and H, only three each were calculated. Net charges are in brackets, with any spin. The elements' usual charges are no guide here, so each is taken with its electrons paired at growing charges of both signs, up to one that is too great for it, and beyond 4 only as far as its ions' full charges lead. Unpaired electrons are tried where one of those states has a level for them. A listed state needn't be the defect's stable one anywhere in the gap, and at a high charge may include carriers that the host traps beside it. A defect that rebuilds its bonds in a way that wasn't calculated may cost less, which would make a limit too hopeful. No group was calculated as an interstitial. The supercell has 144 atoms, and its images lie 11.0 Å apart. There, at one mean-value k-point, away from Γ, VASP relaxed 575 defect structures with PBEsol, and then, with r²SCAN+rVV10, each defect's best at each charge that it held. A relaxation stops, often at its first step in the second functional, once it is predicted to gain under 4 meV more in the first or 8 meV in the second, and that gain is counted. One that runs out of steps may have up to 50 meV left. The size correction (after Kumagai and Oba) uses a static permittivity of 3.1 to 4.5 by axis.", "Aligned by the mean electrostatic potential, HSE06's valence-band top lies 0.69 eV below r²SCAN+rVV10's, and its conduction-band bottom 0.66 eV above r²SCAN+rVV10's, whose gap is 2.51 eV with the supercell's settings. In compounds of Pd, HSE06's gap may err either way, and the limits with it, which we haven't checked. The chemical potentials are bounded by the crystal's competing phases, calculated in our DFT code with r²SCAN+rVV10 at 0 K, and by H₂ and N₂ at 1000 K and 1 bar, with free energies from CODATA and the NIST-JANAF tables. Any lower form of its own formula is ignored. These energies put the crystal 199 meV per atom above its competing phases of other formulas, so it is taken as level with them, which narrows the chemical potentials' range or fixes them. No growth is in equilibrium with so unstable a crystal. Its own atoms' chemical potentials are on average 0.20 eV higher than those that are used, and one element's may be many times that, which could shift a limit either way.", "p-type limit: 1.43 eV, counted from the valence-band top into the gap. With the Fermi level there, N on C (+) costs nothing. This is with chemical potentials, counted from the elements at 0 K, of 0.00 eV for Pd, 0.00 eV for C, −0.13 eV for N, −0.44 eV for H and −2.33 eV for Cl, in equilibrium with elemental C, elemental Pd, solid C₃H₆N₆, solid NH₄Cl from the Materials Project and solid Pd(NH₃)₄Cl₂·4NH₃. By these energies the crystal can't form from H₂ and N₂ at 1000 K and 1 bar (−0.71 eV for H and −1.03 eV for N).", "In that growth, with the Fermi level at the valence-band top, the formation energies, in the order in which the donors would pin it, are −1.43 eV for N on C (+), −0.54 eV for interstitial H (+), −0.41 eV for the Cl vacancy (+), −0.12 eV for Pd on Cl (+), 0.68 eV for the H vacancy (+), 1.63 eV for interstitial Pd (2+), 0.83 eV for the N vacancy (+), 0.97 eV for C on N (+), 1.95 eV for interstitial C (2+), 1.03 eV for Pd on N (+), 1.06 eV for Pd on H (+), 1.15 eV for interstitial Pd (+, spin 1/2), 2.72 eV for N on Cl (2+), 1.60 eV for interstitial C (+, spin 1/2), 1.64 eV for H on C (+), 3.31 eV for Pd on C (2+), 1.74 eV for interstitial N (+), 4.37 eV for Cl on N (2+), 2.67 eV for N on Pd (+), 3.42 eV for C on Cl (+), 3.92 eV for C on H (+), 3.93 eV for interstitial Cl (+), 5.11 eV for Cl on C (+) and 5.50 eV for Cl on Pd (+). Where a defect costs more at a greater charge, by these energies it never takes that charge with the Fermi level in the gap. For the C vacancy (2+), a lower form of Pd on C (2+), C on Pd (2+), a lower form of C on Cl (+), a lower form of N on Cl (2+), N on Cl (+), H on N (2+), a lower form of Cl on C (+), a lower form of Cl on N (2+) and Cl on N (+) there is only a rough estimate from PBEsol, by which each would pin the Fermi level later. N on C (+) has 3 H at 1.03 Å, where C had 3 H at 1.09 Å, and lies 0.4 Å off the site, and one H atom has moved 0.7 Å off its site.", "n-type limit: not settled, since a calculation gave no energy for interstitial N (3−) and C on Pd (2−) and the atoms didn't settle around one form of interstitial H (−), one form of N on C (−) and one form of H on C (−), which might pin first. The structures that did settle put it at 0.94 eV or more, counted from the conduction-band bottom into the gap. With the Fermi level at that value, H on Pd (−) costs nothing. This is in the same growth.", "In that growth, with the Fermi level at the conduction-band bottom, the formation energies, in the order in which the acceptors would pin it, are −0.94 eV for H on Pd (−), −0.93 eV for the H vacancy (−), −0.91 eV for N on C (−), −0.21 eV for C on N (−), 0.18 eV for the Pd vacancy (2−), 0.21 eV for the Cl vacancy (−), 0.30 eV for Pd on Cl (−), 0.49 eV for N on Cl (−, spin 1/2), 0.67 eV for interstitial H (−), 0.91 eV for interstitial N (−), 1.11 eV for the N vacancy (−), 1.18 eV for the Pd vacancy (−, spin 1/2), 4.01 eV for Pd on C (3−, spin 1/2), 6.18 eV for Pd on C (4−), 1.82 eV for Pd on H (−), 2.10 eV for Pd on N (−, spin 1), 2.53 eV for C on Cl (−, spin 1), 2.60 eV for N on Pd (−), 2.71 eV for interstitial C (−, spin 1/2), 3.64 eV for Cl on Pd (−), 4.10 eV for Cl on C (−), 4.33 eV for H on C (−) and 5.59 eV for C on H (−). Where a defect costs more at a greater charge, by these energies it never takes that charge with the Fermi level in the gap. For the C vacancy (2−), the C vacancy (4−), interstitial Cl (−), Pd on C (2−), Pd on C (−), a lower form of Pd on H (−), a lower form of C on H (−), N on H (2−), N on Cl (2−), H on C (3−), a lower form of Cl on Pd (−), Cl on Pd (3−), a lower form of Cl on C (−), Cl on C (3−) and Cl on N (2−) there is only a rough estimate from PBEsol, by which each would pin the Fermi level later. H on Pd (−) has 2 N at 1.05 to 1.67 Å, where Pd had 2 N at 1.97 Å and 2 Cl at 2.32 Å (of which 2 Cl are now 3.04 to 3.69 Å away), and lies 1.1 Å off the site.", "The Pd vacancy (2+), the Pd vacancy (+), the C vacancy (4+), the C vacancy (3+), the N vacancy (3+), the N vacancy (2+), the H vacancy (3+), the H vacancy (2+), the Cl vacancy (3+), the Cl vacancy (2+), the C₁₁N₅H₁₆Cl vacancy (2+), interstitial Pd (4+), interstitial Pd (3+), interstitial C (4+), interstitial C (3+), interstitial N (3+), interstitial N (2+), interstitial H (3+), interstitial H (2+), interstitial Cl (3+), interstitial Cl (2+), Pd on C (4+), Pd on C (+), Pd on C (3+), Pd on N (3+), Pd on N (2+), Pd on H (3+), Pd on H (2+), Pd on Cl (3+), Pd on Cl (2+), C on Pd (4+), C on N (3+), C on N (2+), C on H (3+), C on H (2+), C on Cl (3+), C on Cl (2+), N on Pd (3+), N on Pd (2+), N on C (3+), N on C (2+), N on H (2+), N on H (+), N on Cl (4+), N on Cl (3+), H on Pd (+), H on C (3+), H on C (2+), H on N (4+), H on N (3+), H on Cl (2+), H on Cl (+), Cl on Pd (3+), Cl on Pd (2+), Cl on C (3+), Cl on C (2+), Cl on N (4+), Cl on N (3+), Cl on H (2+) and Cl on H (+) are left out, since each doesn't hold that charge here, and takes electrons from the valence band or from distant atoms. The Pd vacancy (4−), the Pd vacancy (3−), the N vacancy (3−), the N vacancy (2−), the H vacancy (3−), the H vacancy (2−), the Cl vacancy (3−), the Cl vacancy (2−), the C₁₁N₅H₁₆Cl vacancy (2−), interstitial Pd (2−), interstitial C (2−), interstitial H (3−), interstitial H (2−), interstitial Cl (3−), interstitial Cl (2−), Pd on N (3−), Pd on N (2−), Pd on H (3−), Pd on H (2−), Pd on Cl (3−), Pd on Cl (2−), C on Pd (4−), C on Pd (3−), C on N (3−), C on N (2−), C on H (3−), C on H (2−), C on Cl (3−), C on Cl (2−), N on Pd (3−), N on Pd (2−), N on C (3−), N on C (2−), N on H (4−), N on Cl (4−), N on Cl (3−), H on Pd (3−), H on N (2−), H on N (−), H on Cl (2−), H on Cl (−), Cl on N (4−), Cl on N (3−), Cl on H (2−) and Cl on H (−) are left out, since each doesn't hold that charge here, and gives electrons to the conduction band or to distant atoms. Interstitial Pd (−), N on H (3−) and H on Pd (2−) are left out, since each gave no energy, so a limit may in truth lie deeper in the gap. Whether a defect holds a charge was tested only in PBEsol or r²SCAN, so a state that is left out might be held with the Fermi level between r²SCAN's band edge and HSE06's. One of the runs for each of Cl on C (3+), the C vacancy (4−), the N vacancy (3−), the H vacancy (3−), the Cl vacancy (3−), interstitial C (2−), interstitial H (3−), Pd on N (3−), Pd on Cl (3−), C on N (3−), C on H (−), C on H (3−), N on Pd (3−), N on C (−), N on H (2−), N on H (4−), N on Cl (2−), N on Cl (4−), H on Pd (3−), H on C (3−), H on N (2−), H on Cl (2−), Cl on C (3−), Cl on N (2−), Cl on N (4−) and Cl on H (2−) gave no usable energy, so a cheaper form may have been missed. A hole or an electron in a wide orbital that is made of a band's own states is taken to move with that band's edge from r²SCAN to HSE06. The formation energies above include that change, which is 1.38 eV for interstitial Cl (+), 1.33 eV for C on H (−) and 1.33 eV for H on C (−).", "The remaining notes are on the crystal's structure and ground state.", "Its volume ends 7% smaller than in the measured structure from which it began. The calculation leaves out thermal and zero-point expansion."]}, "run_times": {"this_property": ["Our DFT code, r²SCAN single point, 2 runs (72 atoms): 17 s (18 k-points) and 48 s (72 k-points) on 16 vCPUs (Intel Xeon).", "Our DFT code, r²SCAN single point with band energies, 4 runs (72 atoms): from 16 s (36 k-points, bands at 4 k-points) to 73 s (18 k-points, bands at 60 k-points) on 16 vCPUs, summing to 3.2 min.", "Our DFT code, HSE06 single point with band energies (72 atoms, 12 k-points, bands at 3 k-points): 5.2 min on 32 vCPUs (Intel Xeon).", "Our DFT code, r²SCAN DFPT Γ-point phonons, permittivity and Born charges with their ground state (72 atoms, 24 k-points, further k-points of its own for the field's response): 7.3 min on 16 vCPUs (Intel Xeon).", "pydefect, finite-size charge corrections, 586 runs: 2 to 12 s each on 4 vCPUs, summing to 26 min.", "Its runs, timed or not, include those on the perfect crystal, and any on an element, but not those behind its hull of competing phases."]}}